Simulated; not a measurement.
{"formula": "Ra3Tc2O8", "space_group": "R-3m", "property": "band gap", "method": {"name": "HSE06, without phonons or spin–orbit coupling", "program": "dft", "known_error": "In our one test on a magnet of a 4d or 5d metal HSE06's gap was about 2 eV wider than the measured one, and in 44 magnetic insulators of 3d metals it missed by 0.7 eV on average."}, "notes": ["Whether the gap is direct is judged in the zone of the magnetic cell, which is twice as large as the crystal's primitive cell and folds its bands.", "Excitations within a partly filled d shell can absorb light far below this gap.", "Spin–orbit coupling, which is left out, may change this gap.", "The remaining notes are on the crystal's structure and ground state.", "Nearly all the compounds of Ra from which the hull is built are copies of like elements' compounds, so a missing competing phase is likelier than usual.", "r²SCAN can choose the wrong magnetic order, or give one to a crystal that really has none."], "structure": {"cell": {"a": 6.034, "c": 22.141}, "sites": [["Ra", "3a", 0, 0, 0], ["Ra", "6c", 0, 0, 0.2034], ["Tc", "6c", 0, 0, 0.4058], ["O", "6c", 0, 0, 0.324], ["O", "18h", 0.169, 0.831, 0.1015]], "relaxed_in": "r²SCAN", "starting_structure": "a guess, made by putting other elements into another crystal's structure, with its cell estimated from like compounds, by learned potentials and a fit to DFT's volumes"}, "values": {"band_gap_eV": 2.74, "gap_type": "indirect", "least_direct_gap_eV": 2.82, "band_gap_with_spin_orbit_eV": null}, "ground_state": {"method": "r²SCAN", "program": "dft", "energy_above_hull_meV_per_atom": 23, "band_gap_eV": 1.49, "band_gap_with_spin_orbit_eV": 1.48, "magnetic_order": "antiferromagnetic"}, "notes_on_the_results": {"notes": ["HSE06 with spin–orbit coupling isn't set up here for magnets. The change that the coupling makes in r²SCAN would leave a gap of 2.73 eV, but what it does to this partly filled shell there needn't hold in HSE06."]}, "run_times": {"this_property": ["HSE06 single point with band energies (26 atoms, 12 k-points, bands at 3 k-points, spin-polarised): 45 s on 32 vCPUs (Intel Xeon)."]}}